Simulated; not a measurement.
{"formula": "CsTl2MgF5", "space_group": "Immm", "property": "refractive index and optical absorption", "method": {"name": "r²SCAN by independent particles, moved to HSE06's gap, without excitons, local fields, phonons or spin–orbit coupling", "program": "dft", "known_error": "In our tests on 54 crystals with direct gaps over 1.2 eV, it missed the refractive index measured below the gap by 3% on average, while Abbe numbers were about a quarter too high, and absorption near the edge was often only half the measured."}, "notes": ["If p, d or f levels of Tl form a band edge, spin–orbit coupling mixes them, which can brighten a weak or forbidden transition, though not one that parity forbids, and can shrink the spread between polarisations.", "The onsets share the error of HSE06's gap. In our tests on ten halides of Tl or Pb, HSE06 without spin–orbit coupling missed the measured gap by 0.3 eV on average, either way.", "In our tests on five halides of Tl or Pb, HSE06's gap with the coupling was 0.4 to 1.0 eV narrower than the measured one.", "Coordinates of k are in the reciprocal axes of the conventional cell.", "The remaining notes are on the crystal's structure and ground state.", "Without spin–orbit coupling, the gap in r²SCAN of a halide of Tl or Pb is typically about 10% too narrow.", "With spin–orbit coupling a gap in r²SCAN is usually too narrow, so it needn't be nearer the real one than the gap without."], "caution": "Some of these results are doubtful; see the notes after them.", "values": {"refractive_index_at_long_wavelengths": 1.75, "electronic_permittivity": 3.06, "refractive_index_at_589_nm": 1.79, "refractive_index_at_589_nm_by_polarisation": {"along a": 1.82, "along b": 1.78, "along c": 1.76}, "birefringence_at_long_wavelengths": 0.053, "birefringence_at_589_nm": 0.067, "abbe_number": 28, "onset_of_direct_absorption_at_1_per_μm_eV": 4.89, "onset_above_band_gap_eV": 0.11, "onset_of_direct_absorption_at_10_per_μm_eV": 5.03, "direct_absorption_at_589_nm_per_μm": 0, "efficiency_of_an_ideal_solar_cell_0.5_μm_thick_by_direct_absorption_percent": 0.0}, "structure": {"cell": {"a": 3.974, "b": 6.559, "c": 13.038}, "sites": [["Cs", "2a", 0, 0, 0], ["Tl", "4j", 0.5, 0, 0.2901], ["Mg", "2c", 0.5, 0.5, 0], ["F", "2d", 0.5, 0, 0.5], ["F", "8l", 0, 0.2091, 0.3888]], "relaxed_in": "r²SCAN", "starting_structure": "a calculated one from the Alexandria database"}, "ground_state": {"method": "r²SCAN", "program": "dft", "energy_above_hull_meV_per_atom": 6, "magnetic_order": "none"}, "notes_on_the_results": {"notes": ["Every transition is moved up by 0.63 eV, which makes the least direct gap 4.85 eV, as in HSE06. The band gap in HSE06 is 4.78 eV, and without phonons nothing is absorbed between the two.", "The transition across r²SCAN's least direct gap, at the zone-boundary point k = (0.5, 0.5, 0), is forbidden or nearly so: its Kane energy 2|p|²/m is under 0.01 eV. The first transition at that point whose mean Kane energy is 1 eV or more lies 0.06 eV higher.", "Some polarisation reaches 1 per μm at 4.88 eV, and at 5.32 eV all of them do, a spread of 0.44 eV. By axis, it is first reached at 4.88 eV along a, 4.90 eV along b and 5.32 eV along c.", "Up to 12 eV, the mean ε₂, smoothed by 0.1 eV, has peaks of 3.9 at 5.7 eV, 3.4 at 7.7 eV and 2.8 at 8.5 eV.", "Spin–orbit coupling, which is left out, narrows the least direct gap by 0.15 eV, and may move the onsets by as much."]}, "run_times": {"this_property": ["HSE06 single point with band energies (9 atoms, 45 k-points, bands at 6 k-points): 30 s on 16 vCPUs (Intel Xeon).", "r²SCAN single point with independent-particle optics (9 atoms, 120 k-points, 60-point k-mesh for the optics, 74 bands, k·p interpolation between the k-points): 44 s on 4 vCPUs (Intel Xeon).", "r²SCAN single point with independent-particle optics (9 atoms, 120 k-points, 1 k-point for the optics, 19 empty bands): 11 s on 4 vCPUs (Intel Xeon).", "Together these used 12 vCPU-minutes."]}}